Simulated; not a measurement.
{"step": "CHCHCHC* → CHCHCC* + H*", "face": "IrAl(110)", "about": "Part of a network of reactions for the thermal atomic layer deposition of IrAl on itself. The slab was cut from the crystal at rev-vdW-DF2's lattice (a = 3.006 Å), and is 6.5 Å thick, with its lowest 50% of atoms held and Al and Ir outermost. In rev-vdW-DF2 it had the lowest surface energy, by only 1 to 3%, of 8 endings of 5 low-index faces that aren't polar, each in its smallest cell, at chemical potentials midway between those of the film's equilibria with its two neighbouring solids. In rev-vdW-DF2's tests of this slab with Cl, CO and an adatom, a finer k-mesh than the energies' moved an energy of adsorption by up to 0.04 eV (2.2%), a wider cell (where the site was the same) by 0.02 eV (1.0%), and more held layers by 0.08 eV (4.1%), where the percentages are of those energies' mean size.", "method": "Plane-wave PAW DFT in our DFT code. rev-vdW-DF2 made the structures and vibrations, from starts that learned potentials proposed, and r²SCAN+rVV10, optB88-vdW and RPBE are single points on those structures. optB88-vdW is close kin to rev-vdW-DF2, so their agreement shows little, and RPBE has no dispersion, so it binds large fragments too weakly. A star marks what is adsorbed. Each fragment is alone in its cell on a clean face, where a film that grows is crowded and rough. Energies are electronic, with no zero-point energy unless they say so. The slab is Al32Ir32, with its lowest 32 atoms held, in a cell of 1.02 nm² by 22.5 Å, with a dipole correction. Its k-mesh is 2×2 shifted for structures and 3×3 for energies, which are extrapolated from a Gaussian smearing of 0.2 eV. Each energy had a search for lower electronic states. rev-vdW-DF2's also tested for a magnet, and the other methods have spin only where it found one. Wavenumbers are with the slab held still, so by the reduced mass the stretch of a bond to one of its atoms is too low, by up to about half where that atom is much the lighter. Reactants and products are each at their lowest found, and apart, from runs that aren't among those timed here. Atoms count as bonded within 1.22 times the sum of their covalent radii plus 0.1 Å, and hollows of different stacking aren't told apart.", "search": "The learned potential PET-MAD began 18 scans and 40 guesses with the bonds half made, and refined the lowest, which it also tried at 24 other places. Another learned potential climbed from 32 copies of the lowest tops. DFT tried 3 of the lowest paths, and a lower one may exist. Moves between sites and conformers are taken to be faster than the step. One calculator jumped between all these structures, which is the likely cause of any warning on its trajectory's energy.", "known_errors": ["Against 15 barriers of small molecules on Ru, Rh, Ir and NiAl, derived from measurements (three are those of functionals that match molecular beams, one of them RPBE), the mean absolute error was 0.41 eV (46% of the mean size) in rev-vdW-DF2, 0.50 (55%) in r²SCAN+rVV10, 0.35 (39%) in optB88-vdW and 0.16 (18%) in RPBE. On average rev-vdW-DF2 put the 7 from the gas 0.56 eV (77%) too low, the 5 splittings on the surface 0.29 eV (31%) too low and the 3 recombinations 0.28 eV (22%) too high. In rev-vdW-DF2, 29 differences between them of over 0.2 eV (0.87 on average) were 58% off, and 86% had the right sign. So rev-vdW-DF2 missed our pass mark (0.2 eV and 25%, with differences under 50% off and 85% right in sign). RPBE met it. Trends between faces are barely tested. No measured case had a halogen, a precursor or a large ligand, or was on Mo or a silicide.", "A random 162 steps were searched again on PET-MAD alone, about three times as hard and from another seed. In rev-vdW-DF2 its top was over 0.1 eV lower (about 14% of a typical barrier) in 24, and that much higher in 11. Only 10 of the lower ones were converged saddles that lead to the products, and those were at most 0.5 eV lower.", "As a test of the program alone, VASP made r²SCAN+rVV10 single points on the same structures for 1099 steps of smaller fragments without spin. Its barriers differed from our DFT code's by a mean 0.004 eV (0.6% of their mean size), and by at most 0.03."], "outcome": "The top is a saddle that was converged on DFT's forces, with a negative curvature along its mode. DFT relaxations from its two sides gave the structures before and after it. Those could stop at 0.05 eV/Å, so either may be a shelf and no true minimum.", "top_above_the_reactants_eV": {"rev-vdW-DF2": 1.24, "r²SCAN+rVV10": 1.26, "optB88-vdW": 1.29, "RPBE": 1.33, "range": "0.09 eV, 7% of their mean size (0.05 eV without RPBE)"}, "reaction_energy_eV": {"rev-vdW-DF2": 0.03, "r²SCAN+rVV10": -0.15, "optB88-vdW": 0.09, "RPBE": 0.12, "range": "0.27 eV, of values near zero (0.24 eV without RPBE)", "signs": "differ"}, "rates": {"about": "By transition-state theory, at kT/h over the highest in free energy of the top and the two sides, with no tunnelling, diffusion or count of equivalent paths. Where two fragments meet, a constant is per site, and is to be multiplied by both coverages. The adsorbate's atoms vibrate harmonically on a rigid slab, with imaginary modes and those under 50 cm⁻¹ raised to that, which understates the entropy of what is loosely bound.", "°C": [200, 300, 400], "forward": {"rev-vdW-DF2_zero_point_change_to_the_top_eV": -0.18, "rev-vdW-DF2_prefactor_over_the_top_at_300_°C_per_s": "6.6e+12", "log10_rate_constant_per_s": {"rev-vdW-DF2": [1.5, 3.5, 5.0], "r²SCAN+rVV10": [1.3, 3.3, 4.8], "optB88-vdW": [1.0, 3.1, 4.6], "RPBE": [0.5, 2.7, 4.3], "range": [1.0, 0.8, 0.7], "range_without_RPBE": [0.5, 0.4, 0.4]}}, "backward": {"rev-vdW-DF2_zero_point_change_to_the_top_eV": -0.04, "rev-vdW-DF2_prefactor_over_the_top_at_300_°C_per_s": "2.2e+12", "log10_rate_constant_per_s": {"rev-vdW-DF2": [-0.2, 2.0, 3.5], "r²SCAN+rVV10": [-2.3, 0.2, 2.0], "optB88-vdW": [0.0, 2.2, 3.7], "RPBE": [-0.2, 2.0, 3.5], "range": [2.3, 2.0, 1.7], "range_without_RPBE": [2.3, 2.0, 1.7]}}}, "in_rev-vdW-DF2": {"apart": {"CHCHCHC*": "C to 1 Al and 2 Ir; C to 1 Al and 1 Ir", "CHCHCC*": "C to 1 Al and 2 Ir; C to 1 Al and 1 Ir (×2)", "H*": "H to 1 Ir"}, "along_the_path": {"before": {"eV_against_the_top_on_the_structures_mesh": -1.14, "parting_C2–H3_Å": 1.1, "bonded": "C to 1 Al and 2 Ir; C to 1 Al; C to 1 Al and 1 Ir"}, "top": {"eV_against_the_top_on_the_structures_mesh": 0.0, "parting_C2–H3_Å": 1.49, "bonded": "C to 1 Al and 2 Ir; C to 1 Al; C to 1 Ir"}, "after": {"eV_against_the_top_on_the_structures_mesh": -1.24, "parting_C2–H3_Å": 3.5, "bonded": "C to 1 Al and 2 Ir; C to 1 Al and 1 Ir (×2); H to 1 Ir"}}, "at_the_top": {"bonds_to_the_slab_Å": {"C1–Ir(s)": [2.05, 2.21], "C1–Al(s)": [2.08], "C2–Al(s)": [2.13], "C6–Ir(s)": [2.07]}, "own_bonds_Å": {"C1–C2": 1.34, "C2–C4": 1.44, "C4–H5": 1.1, "C4–C6": 1.37, "C6–H7": 1.1}, "bader_charge_e": -1.14, "bader_charges_e": {"C1": -0.54, "C2": -0.36, "H3": -0.05, "C4": -0.01, "H5": 0.05, "C6": -0.26, "H7": 0.03}, "work_function_eV": {"clean": 5.22, "with_it": 4.94}, "d_band_centre_of_the_bonded_atoms_when_clean_eV": -1.69, "largest_move_of_a_slab_atom_Å": 0.35, "wavenumbers_cm-1": "1307i 123 216 271 324 375 459 478 563 653 704 900 915 968 1092 1138 1269 1423 1508 3012 3036", "structure_Å": "C1 0.00 0.00 1.15; C2 -0.90 0.74 1.81; H3 -2.29 0.50 1.32; C4 -0.90 2.02 2.48; H5 -0.62 2.03 3.54; C6 -1.24 3.16 1.82; H7 -1.15 4.08 2.41; Al(s) -1.12 0.97 -0.30; Ir(s) -0.03 -1.56 -0.18; Ir(s) 1.62 0.74 -0.15; Ir(s) -1.88 3.40 -0.13"}}, "run_times": ["a search for a fragment's poses with the learned potential PET-MAD (71 atoms): 232 s on 16 vCPUs (AMD EPYC).", "a search for a step's saddles with the learned potential PET-MAD (71 atoms): 1,238 s on 16 vCPUs (Intel Xeon).", "rev-vdW-DF2 search for a saddle and its ends in our DFT code, with the learned potential PET-MAD choosing the steps (71 atoms): 494 s on 16 vCPUs (AMD EPYC).", "rev-vdW-DF2 relaxation of a slab in our DFT code (64 atoms): 18 s on 16 vCPUs (AMD EPYC).", "rev-vdW-DF2 single point on a slab in our DFT code, with a search for lower electronic states, 3 runs (64 to 71 atoms): 18 to 386 s each on 16 vCPUs (AMD EPYC, Intel Xeon).", "r²SCAN+rVV10 single point on a slab in our DFT code, with a search for lower electronic states, 2 runs (64 to 71 atoms): 67 to 101 s each on 16 vCPUs (AMD EPYC).", "optB88-vdW single point on a slab in our DFT code, with a search for lower electronic states, 2 runs (64 to 71 atoms): 24 to 31 s each on 16 vCPUs (AMD EPYC).", "RPBE single point on a slab in our DFT code, with a search for lower electronic states, 2 runs (64 to 71 atoms): 18 to 33 s each on 16 vCPUs (AMD EPYC, Intel Xeon).", "searches for saddles and their ends with a learned potential, and not DFT (71 atoms): 6 s on one shared H100.", "rev-vdW-DF2 force constants of an adsorbate by finite differences in our DFT code, 2 runs (71 atoms): 200 to 1,130 s each on 16 vCPUs (AMD EPYC, Intel Xeon)."]}